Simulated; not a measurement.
{"formula": "Ba5Sb2OSe", "space_group": "P4/mmm", "property": "refractive index and optical absorption", "method": {"name": "r²SCAN+rVV10 by independent particles, moved to HSE06's gap, without excitons, local fields, phonons or spin–orbit coupling", "program": "dft", "known_error": "In our tests on 54 crystals with direct gaps over 1.2 eV, it missed the refractive index measured below the gap by 3% on average, while Abbe numbers were about a quarter too high, and absorption near the edge was often only half the measured."}, "notes": ["If p, d or f levels of Sb form a band edge, spin–orbit coupling mixes them, which can shrink the spread between polarisations.", "The onsets share the error of HSE06's gap. In our tests on 150 semiconductors to which it gave 1 to 4 eV, HSE06 missed the measured gap by 0.3 eV on average, and was up to about 1 eV too narrow in ionic ones.", "The remaining notes are on the crystal's structure and ground state.", "Without spin–orbit coupling, a narrow gap in r²SCAN+rVV10 of a compound of Sb, Te, Hg or Tl can be too wide as well as too narrow.", "With spin–orbit coupling a gap in r²SCAN+rVV10 is usually too narrow, so it needn't be nearer the real one than the gap without."], "caution": "Some of these results are doubtful; see the notes after them.", "values": {"refractive_index_at_long_wavelengths": 2.7, "electronic_permittivity": 7.28, "refractive_index_at_589_nm": 3.28, "refractive_index_at_589_nm_by_polarisation": {"across c": 3.2, "along c": 3.43}, "birefringence_at_long_wavelengths": 0.02, "birefringence_at_589_nm": 0.238, "abbe_number": null, "onset_of_direct_absorption_at_1_per_μm_eV": 1.17, "onset_above_band_gap_eV": 0.04, "onset_of_direct_absorption_at_10_per_μm_eV": 1.96, "direct_absorption_at_589_nm_per_μm": 13, "efficiency_of_an_ideal_solar_cell_0.5_μm_thick_by_direct_absorption_percent": 31.0}, "structure": {"cell": {"a": 5.152, "c": 12.444}, "sites": [["Ba", "1a", 0, 0, 0], ["Ba", "2e", 0, 0.5, 0.5], ["Ba", "2h", 0.5, 0.5, 0.2518], ["Sb", "2g", 0, 0, 0.2925], ["O", "1d", 0.5, 0.5, 0.5], ["Se", "1c", 0.5, 0.5, 0]], "relaxed_in": "r²SCAN+rVV10", "starting_structure": "a calculated one from the Alexandria database"}, "ground_state": {"method": "r²SCAN+rVV10", "program": "dft", "energy_above_hull_meV_per_atom": 51, "magnetic_order": "none"}, "notes_on_the_results": {"notes": ["Every transition is moved up by 0.28 eV, which makes the least direct gap 1.14 eV, as in HSE06. That is also its band gap.", "The transition across r²SCAN+rVV10's least direct gap, at Γ, is allowed: its Kane energy 2|p|²/m is 1.99 eV, as a mean over polarisations (3.0 across c and 0.00 along c). That is summed over the 2 transitions within about 0.03 eV of the lowest.", "Some polarisation reaches 1 per μm at 1.16 eV, and at 1.83 eV all of them do, a spread of 0.67 eV. By axis, it is first reached at 1.16 eV across c and 1.83 eV along c.", "Up to 8 eV, the mean ε₂, smoothed by 0.1 eV, has peaks of 6.4 at 2.6 eV, 7.5 at 4.2 eV and 8.0 at 5.1 eV.", "Light of 589 nm lies above the direct gap, so the index there is the real part of a complex one, which we haven't tested and which can change fast with the wavelength. The mean index doesn't rise from 656 nm to 486, where it is 3.27 and 2.99, so it has no Abbe number.", "Sunlight (AM1.5G) offers 43.0 mA/cm² above the band gap of 1.14 eV, of which a film 500 nm thick on a mirror, with no reflection at its front, absorbs 39.9. With only the radiative loss of a perfect absorber with that gap, a film's efficiency would be 31.0%.", "Spin–orbit coupling, which is left out, narrows the least direct gap by 0.21 eV, and may move the onsets by as much."]}, "run_times": {"this_property": ["HSE06 single point with band energies (9 atoms, 64 k-points, bands at 1 k-point): 26 s on 16 vCPUs (AMD EPYC).", "r²SCAN+rVV10 single point with independent-particle optics, 2 runs (9 atoms, 100 k-points): 26 s (1 k-point for the optics, 41 empty bands) and 9.1 min (82 empty bands, k·p interpolation between the k-points) on 4 vCPUs (AMD EPYC).", "Together these used 45 vCPU-minutes."]}}